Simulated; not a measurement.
{"material": "amorphous SiO₂/largely crystalline HfO₂ with an oxide layer of 75% Ge and 25% Ba", "family": "dipole layers between amorphous silica and largely crystalline hafnia", "design": {"dopant": "Ba", "codopant": "Ge", "share": 75}, "added_cations_1e14_per_cm2": {"Ba": 1.81, "Ge": 5.44}, "method": "Learned potentials made this structure. NEP89 quenched the two films, and PET-MAD relaxed them, and then, with every mass set to 25 u, melted the middle of the stack at 5000 K, held it at 3200 K for 4.5 ps, cooled it to 1400 K in 9 ps and then to 100 K, and relaxed it. r²SCAN at 500 eV (PAW, Γ point, dipole correction) then relaxed it for up to 12 steps, towards 0.12 eV/Å. Atoms tagged 0 stayed where the potentials put them, and those tagged 2 moved as one body. The undoped stacks' and crystalline oxides' values were calculated beforehand in the DFT code, with the same PAW files. A threshold shift is the vacuum step of a blank, which is the same stack with a layer of HfO₂, less this stack's.", "check_against_measurements": "This method missed its check: for six elements, differences between mean shifts were 0.32 V off, where 0.25 was allowed and predicting no change gives 0.44. That supports a large change's direction, and not its size. The other quantities are unchecked. No measured shift was compared for Ba. No measured shift was compared for Ge.", "limits": "There is no silicon channel, gate metal or fixed charge, and the layer was put at the interface by hand. The potentials have no explicit long-range electrostatics. PET-MAD's energies favour large dipoles more than r²SCAN's do, so it probably exaggerates differences between layers. The slab's free faces can set its gap. The melt's height is fixed by an assumed volume for each oxide, which the added thickness mostly repeats.", "note": "This is one small glass. Its step scatters from glass to glass by 0.6 to 1.2 V, depending on the layer, so only the mean of many is a prediction. A state's shares are as the DFT code divides it among the atoms, and another division would give other shares.", "zero_of_the_shifts": "The blank only adds HfO₂ to HfO₂, which should shift nothing, yet its vacuum step lies 0.26 ± 0.05 V from that of the stack with no layer, for an unknown cause. So the zero of these shifts is unsure by about that much, and those from the blank were mostly more negative than the measured ones.", "threshold_shift_of_all_cells_V": {"mean": -0.513, "standard_error": 0.077, "cells": 126, "mean_from_the_stack_with_no_layer": -0.243}, "r2SCAN": {"vacuum_step_hafnia_less_silica_eV": -0.185, "slab_gap_eV": 3.381, "highest_filled_state_shares": {"O": 0.94, "Si": 0.0, "Hf": 0.05, "Ge": 0.0, "Ba": 0.0}, "lowest_empty_state_shares": {"O": 0.61, "Si": 0.07, "Hf": 0.03, "Ge": 0.24, "Ba": 0.05}, "threshold_shift_V": -1.167, "largest_force_left_eV_per_angstrom": 0.082, "dopants": {"Ba": {"effective_coordination_number": 3.72, "oxygen_bond_angstrom": 2.576, "share_of_its_oxygens_on_Si": 0.25, "share_of_its_oxygens_on_Hf": 0.75}, "Ge": {"effective_coordination_number": 4.25, "oxygen_bond_angstrom": 1.792, "share_of_its_oxygens_on_Si": 0.33, "share_of_its_oxygens_on_Hf": 0.48}}, "Si_O_Si_bridges": 44, "oxygens_on_one_Si": 8, "O_O_bonds": 0}, "structure_from_the_learned_potentials": {"cell_angstrom": [10.5, 10.5, 29.0], "elements": "O O O O Si O O Si O Si O Si O O O O O Si Si O O Si Si Si O Si O O O Si O O O Si Si O O O Si O Si O O Si O Si O O Si O O O O O Si O O O O O O Si O Si Si O O O Si O O Si O O Hf O O O O O Hf O Hf Hf O O O Hf Hf O Hf Hf O O Hf Hf O O O O O O O O O Hf O O Hf Hf O O O O O O O Hf O O O Hf Hf Hf O Hf Hf O O O Hf O O O Hf O O O Hf O Hf O Hf O O O Ge Ge Ge O O Ba O Ge O O O Ge O O O O O Ge Ba O", "tags": "1110101011001110101010100111111101010000011100000000000110011100111100011122121222121121222221111111221212212122121121211121112222122112211121221111111111111111111111", "positions_angstrom": [[3.313, 5.582, 11.324], [7.72, 8.044, 9.8], [9.757, 2.943, 11.851], [5.884, 2.443, 5.388], [0.47, 3.982, 12.097], [0.564, 1.267, 5.303], [7.256, 2.102, 12.01], [8.22, 1.629, 8.188], [8.971, 6.149, 9.383], [4.292, 5.153, 10.088], [4.979, 0.571, 7.154], [3.121, 4.092, 7.571], [4.84, 3.528, 12.998], [0.524, 9.44, 9.405], [0.482, 6.162, 16.149], [8.508, 2.124, 5.149], [9.328, 0.437, 11.17], [9.2, 8.319, 5.766], [1.63, 8.381, 8.873], [8.0, 7.351, 5.16], [5.621, 1.053, 9.658], [5.835, 0.018, 8.407], [0.53, 8.367, 12.394], [1.862, 1.843, 8.666], [3.276, 1.653, 5.52], [4.498, 7.844, 8.89], [8.411, 2.251, 9.649], [3.259, 4.973, 8.885], [8.001, 6.191, 12.035], [1.8, 6.182, 10.953], [7.208, 4.317, 13.423], [1.458, 6.941, 9.582], [7.012, 6.582, 7.436], [8.622, 7.004, 10.78], [3.934, 6.487, 6.058], [3.18, 8.705, 9.341], [9.583, 1.3, 7.385], [5.411, 6.386, 5.364], [4.66, 1.943, 6.338], [0.157, 7.94, 5.116], [6.974, 6.236, 5.835], [0.849, 1.436, 9.885], [3.23, 2.062, 9.438], [8.666, 1.936, 11.197], [1.915, 0.639, 7.574], [9.534, 1.0, 5.782], [1.792, 3.168, 7.703], [2.84, 7.321, 5.199], [8.152, 7.243, 8.397], [7.395, 0.229, 8.0], [2.162, 9.77, 5.313], [4.149, 7.168, 7.5], [7.429, 4.682, 5.517], [3.195, 5.057, 6.283], [1.643, 8.293, 5.696], [4.114, 1.486, 11.709], [5.054, 6.596, 9.841], [9.048, 9.944, 5.514], [7.467, 2.858, 7.43], [9.814, 7.903, 11.444], [5.055, 3.72, 10.314], [6.428, 2.903, 13.191], [4.41, 3.12, 7.427], [1.981, 0.748, 5.928], [4.576, 2.108, 10.274], [0.826, 4.902, 10.818], [5.611, 8.979, 8.716], [1.887, 3.296, 12.473], [7.337, 3.072, 5.822], [9.196, 7.953, 7.368], [1.437, 8.235, 7.293], [0.309, 0.044, 10.578], [2.502, 6.277, 18.176], [0.627, 5.925, 19.839], [2.193, 0.507, 23.456], [0.44, 6.905, 23.88], [5.575, 3.326, 18.255], [2.196, 9.754, 21.872], [2.229, 0.907, 18.339], [5.694, 9.761, 21.868], [9.192, 0.508, 23.454], [5.693, 7.234, 22.069], [9.068, 10.05, 19.7], [5.693, 0.511, 23.452], [7.589, 5.942, 20.149], [1.617, 3.95, 15.463], [5.693, 1.984, 22.062], [7.263, 1.99, 18.63], [7.444, 8.348, 22.352], [7.444, 4.465, 23.825], [5.692, 5.76, 23.457], [0.444, 3.093, 22.354], [3.944, 4.464, 23.828], [0.406, 0.605, 20.019], [7.417, 7.368, 18.616], [0.559, 2.1, 18.584], [0.311, 8.604, 19.883], [4.163, 5.984, 19.867], [2.796, 1.561, 14.269], [0.355, 3.383, 20.211], [0.443, 4.463, 23.825], [9.194, 7.229, 22.059], [7.347, 0.581, 20.12], [7.446, 6.908, 23.879], [7.358, 8.57, 20.279], [7.444, 3.097, 22.351], [2.193, 7.226, 22.066], [9.241, 6.522, 18.285], [3.942, 8.346, 22.356], [9.359, 4.923, 19.692], [7.443, 9.715, 23.827], [0.442, 9.713, 23.822], [7.613, 3.441, 19.996], [2.193, 1.976, 22.064], [0.185, 8.467, 13.966], [2.422, 8.657, 18.25], [3.941, 6.906, 23.884], [5.886, 4.84, 19.656], [9.194, 1.979, 22.064], [10.371, 8.557, 16.626], [3.974, 3.409, 20.255], [2.362, 4.815, 19.738], [3.942, 3.097, 22.354], [5.678, 3.053, 16.125], [8.236, 9.212, 18.035], [2.137, 10.001, 19.777], [2.192, 5.757, 23.457], [5.692, 4.512, 21.87], [3.942, 1.656, 23.88], [3.944, 9.714, 23.829], [3.897, 2.036, 18.714], [7.442, 1.658, 23.877], [9.19, 9.757, 21.869], [1.697, 7.241, 12.196], [5.627, 9.899, 19.756], [9.194, 4.506, 21.868], [0.443, 1.654, 23.883], [10.075, 3.942, 17.797], [0.682, 7.364, 18.246], [3.831, 8.572, 20.291], [9.193, 5.759, 23.451], [9.176, 1.226, 18.367], [0.444, 8.342, 22.351], [2.195, 4.505, 21.873], [6.248, 1.957, 14.453], [1.03, 9.844, 11.876], [3.793, 7.473, 18.814], [3.362, 2.48, 12.927], [8.709, 5.267, 13.677], [3.803, 2.254, 16.547], [5.594, 0.804, 18.254], [8.981, 0.398, 15.886], [3.937, 0.567, 20.142], [10.102, 7.466, 15.316], [8.587, 6.8, 14.651], [5.338, 4.785, 15.498], [7.482, 2.37, 16.709], [2.208, 2.32, 15.774], [2.256, 3.402, 18.362], [5.351, 8.304, 18.361], [9.134, 4.164, 15.124], [10.394, 5.103, 13.126], [0.714, 1.676, 16.412], [0.025, 4.418, 16.138], [5.228, 6.113, 13.639], [6.226, 5.897, 18.027]]}, "structure_after_r2SCAN": {"cell_angstrom": [10.5, 10.5, 29.0], "elements": "O O O O Si O O Si O Si O Si O O O O O Si Si O O Si Si Si O Si O O O Si O O O Si Si O O O Si O Si O O Si O Si O O Si O O O O O Si O O O O O O Si O Si Si O O O Si O O Si O O Hf O O O O O Hf O Hf Hf O O O Hf Hf O Hf Hf O O Hf Hf O O O O O O O O O Hf O O Hf Hf O O O O O O O Hf O O O Hf Hf Hf O Hf Hf O O O Hf O O O Hf O O O Hf O Hf O Hf O O O Ge Ge Ge O O Ba O Ge O O O Ge O O O O O Ge Ba O", "tags": "1110101011001110101010100111111101010000011100000000000110011100111100011122121222121121222221111111221212212122121121211121112222122112211121221111111111111111111111", "positions_angstrom": [[3.307, 5.574, 11.311], [7.706, 8.037, 9.798], [9.784, 2.889, 11.855], [5.884, 2.443, 5.388], [0.478, 3.947, 12.124], [0.564, 1.267, 5.303], [7.267, 2.097, 12.066], [8.22, 1.629, 8.188], [8.979, 6.162, 9.382], [4.3, 5.137, 10.096], [4.979, 0.571, 7.154], [3.121, 4.092, 7.571], [4.868, 3.544, 13.026], [0.534, 9.406, 9.417], [0.486, 6.18, 16.247], [8.508, 2.124, 5.149], [9.308, 0.413, 11.151], [9.2, 8.319, 5.766], [1.627, 8.34, 8.882], [8.0, 7.351, 5.16], [5.592, 1.025, 9.675], [5.835, 0.018, 8.407], [0.522, 8.356, 12.405], [1.862, 1.843, 8.666], [3.276, 1.653, 5.52], [4.504, 7.823, 8.902], [8.383, 2.231, 9.661], [3.273, 4.96, 8.885], [8.026, 6.19, 12.047], [1.786, 6.145, 10.935], [7.244, 4.332, 13.434], [1.44, 6.88, 9.542], [7.012, 6.582, 7.436], [8.618, 7.005, 10.789], [3.934, 6.487, 6.058], [3.174, 8.658, 9.364], [9.583, 1.3, 7.385], [5.411, 6.386, 5.364], [4.66, 1.943, 6.338], [0.157, 7.94, 5.116], [6.974, 6.236, 5.835], [0.836, 1.41, 9.865], [3.224, 2.046, 9.45], [8.654, 1.918, 11.216], [1.915, 0.639, 7.574], [9.534, 1.0, 5.782], [1.792, 3.168, 7.703], [2.84, 7.321, 5.199], [8.152, 7.243, 8.397], [7.395, 0.229, 8.0], [2.162, 9.77, 5.313], [4.149, 7.168, 7.5], [7.429, 4.682, 5.517], [3.195, 5.057, 6.283], [1.643, 8.293, 5.696], [4.096, 1.494, 11.752], [5.074, 6.572, 9.827], [9.048, 9.944, 5.514], [7.467, 2.858, 7.43], [9.784, 7.941, 11.454], [5.048, 3.698, 10.325], [6.451, 2.924, 13.262], [4.41, 3.12, 7.427], [1.981, 0.748, 5.928], [4.558, 2.091, 10.311], [0.83, 4.852, 10.826], [5.596, 8.977, 8.698], [1.898, 3.273, 12.507], [7.337, 3.072, 5.822], [9.196, 7.953, 7.368], [1.437, 8.235, 7.293], [0.298, 0.022, 10.578], [2.5, 6.387, 18.331], [0.621, 6.027, 19.969], [2.192, 0.623, 23.621], [0.44, 7.022, 24.045], [5.589, 3.42, 18.377], [2.196, 9.87, 22.036], [2.237, 1.013, 18.512], [5.693, 9.877, 22.033], [9.192, 0.624, 23.619], [5.693, 7.35, 22.234], [9.08, 10.161, 19.882], [5.692, 0.627, 23.617], [7.58, 6.054, 20.313], [1.578, 3.957, 15.547], [5.692, 2.1, 22.227], [7.275, 2.087, 18.784], [7.444, 8.464, 22.517], [7.443, 4.582, 23.99], [5.692, 5.877, 23.622], [0.444, 3.21, 22.519], [3.944, 4.581, 23.993], [0.414, 0.718, 20.202], [7.426, 7.458, 18.784], [0.566, 2.199, 18.752], [0.311, 8.712, 20.018], [4.163, 6.101, 20.034], [2.842, 1.619, 14.375], [0.352, 3.498, 20.361], [0.443, 4.58, 23.99], [9.193, 7.345, 22.224], [7.34, 0.694, 20.272], [7.446, 7.024, 24.044], [7.364, 8.688, 20.431], [7.444, 3.214, 22.516], [2.193, 7.343, 22.231], [9.236, 6.593, 18.424], [3.942, 8.462, 22.521], [9.346, 5.023, 19.856], [7.443, 9.832, 23.992], [0.441, 9.829, 23.987], [7.617, 3.552, 20.142], [2.193, 2.093, 22.229], [0.262, 8.421, 13.993], [2.414, 8.766, 18.416], [3.941, 7.022, 24.049], [5.873, 4.932, 19.813], [9.194, 2.096, 22.229], [10.389, 8.583, 16.677], [3.992, 3.529, 20.4], [2.362, 4.92, 19.895], [3.942, 3.213, 22.518], [5.703, 3.069, 16.249], [8.31, 9.296, 18.202], [2.143, 10.111, 19.944], [2.192, 5.873, 23.622], [5.692, 4.628, 22.035], [3.942, 1.773, 24.045], [3.944, 9.831, 23.994], [3.905, 2.143, 18.868], [7.442, 1.774, 24.042], [9.19, 9.873, 22.034], [1.667, 7.229, 12.14], [5.63, 10.009, 19.922], [9.194, 4.622, 22.033], [0.443, 1.771, 24.048], [10.058, 4.0, 17.915], [0.67, 7.46, 18.402], [3.833, 8.686, 20.452], [9.192, 5.876, 23.616], [9.187, 1.317, 18.538], [0.444, 8.459, 22.516], [2.195, 4.622, 22.038], [6.25, 1.996, 14.533], [1.014, 9.845, 11.891], [3.79, 7.585, 18.979], [3.39, 2.503, 12.999], [8.739, 5.278, 13.729], [3.798, 2.319, 16.679], [5.601, 0.902, 18.404], [8.991, 0.392, 16.098], [3.946, 0.685, 20.3], [10.153, 7.475, 15.375], [8.645, 6.839, 14.655], [5.462, 4.784, 15.548], [7.493, 2.394, 16.838], [2.211, 2.355, 15.895], [2.258, 3.514, 18.512], [5.349, 8.416, 18.515], [9.132, 4.223, 15.198], [10.401, 5.067, 13.14], [0.738, 1.705, 16.569], [0.006, 4.448, 16.25], [5.262, 6.161, 13.719], [6.217, 6.0, 18.199]]}, "run_times": ["melt and quench of 2 cells with the learned potential PET-MAD, 64 runs (166 atoms): 2,185 to 6,612 s each on 4 vCPUs (AMD EPYC, Intel Xeon).", "r²SCAN relaxation, 128 runs (166 atoms): 106 to 1,053 s each on 16 vCPUs (AMD EPYC, Intel Xeon).", "HSE06 single point, 4 runs (166 atoms): 388 to 528 s each on 16 vCPUs (AMD EPYC)."]}